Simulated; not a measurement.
{"formula": "ScTiIrGa", "space_group": "P4mm", "property": "plasma frequency and Fermi velocity", "method": {"name": "r²SCAN", "program": "The DFT code and BoltzTraP2 26.3.1", "known_error": "In our tests on 28 metals, its plasma frequencies missed the measured ones by 13% in the median and were mostly too high, most of all in the magnets Fe and FeSn, at 1.7 and 2.6 times the measured."}, "notes": ["BoltzTraP2 interpolated the bands from 288 irreducible k-points. The sums over the Fermi surface are at 300 K, without spin–orbit coupling. The plasma frequency is Drude's, unscreened. All electrons are taken to have one mean free path λ, which isn't calculated. Correlations that make electrons heavier are left out."], "structure": {"cell": {"a": 3.196, "c": 6.495}, "sites": [["Sc", "1a", 0, 0, 0], ["Ti", "1a", 0, 0, 0.4822], ["Ir", "1b", 0.5, 0.5, 0.2769], ["Ga", "1b", 0.5, 0.5, 0.7171]], "relaxed_in": "r²SCAN", "starting_structure": "a calculated one from the Alexandria database"}, "values": {"plasma_frequency_eV": 3.47, "rms_fermi_velocity_1e5_m_per_s": 3.3, "resistivity_times_mean_free_path_1e-16_ohm_m2": 14.6, "lowest_plasma_frequency_eV": 3.32, "highest_plasma_frequency_eV": 3.54, "resistivity_times_mean_free_path_along_best_axis_1e-16_ohm_m2": 14.3, "resistivity_times_mean_free_path_along_worst_axis_1e-16_ohm_m2": 15.3}, "ground_state": {"method": "r²SCAN", "program": "dft", "energy_above_hull_meV_per_atom": 80, "magnetic_order": "none"}, "notes_on_the_results": {"notes": ["The plasma frequency is 3.54 eV in the ab plane and 3.32 along c, with a root mean square of 3.47. On their own k-mesh, these sums have 0.70 states per eV and atom at the Fermi level.", "The resistivity times λ is 14.3 × 10⁻¹⁶ Ω m² in the ab plane and 15.3 along c, with a harmonic mean of 14.6."]}, "run_times": {"this_property": ["r²SCAN single point with band energies, 3 runs (4 atoms, 648 k-points): from 11 s (bands at 108 k-points) to 15 s (bands at 320 k-points) on 4 vCPUs (AMD EPYC), summing to 40 s.", "BoltzTraP2, band interpolation and Boltzmann transport, 2 runs (4 atoms, 4 bands): 4 s (108 irreducible k-points) and 5 s (288 irreducible k-points) on 4 vCPUs (AMD EPYC).", "Together these used 3.3 vCPU-minutes."]}}